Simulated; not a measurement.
{"subject": "CdTe with Br on 3.12% of the Te sites (4.5×10²⁰ cm⁻³)", "series": ["Dopants on 3.12% of the Te sites of CdTe (4.5×10²⁰ cm⁻³)", "Br on Te in CdTe"], "host": {"name": "CdTe", "space_group": "F-43m", "conventional_vectors_ang": {"a": [6.517, 0.0, 0.0], "b": [0.0, 6.517, 0.0], "c": [0.0, 0.0, 6.517]}, "about": "Its lattice was relaxed beforehand in our DFT code, with r²SCAN+rVV10.", "conduction_edge_at": "Γ", "valence_edge_at": "Γ"}, "cell": {"about": "One neutral dopant in a periodic cell with the undoped lattice, so the dopants form an ordered array, all of them substitutional, with no pairs, clusters or compensating defects. It doesn't show whether so much can be dissolved, or how much of it would be active in a real sample. In particular, one neutral dopant can't form a negative DX centre by taking another's electron.", "formula": "Cd32Te31Br", "nearest_dopants_apart_ang": 13.0, "vectors_ang": [[13.034, 0.0, 0.0], [0.0, 13.034, 0.0], [0.0, 0.0, 13.034]]}, "structure": {"method": "r²SCAN in VASP 6.6.1 (our patched build), on a k-mesh of 3×3×3, through Γ, with our own optimiser. PBEsol first relaxed 6 starts with no symmetry in a cell of 64 atoms: the dopant on its site, with its neighbours moved out or in, with a bond broken in either of two ways, and shaken. r²SCAN then relaxed the lowest few there, each with the symmetry that it nearly had, and the best once more with no symmetry and a bond stretched. A form with less symmetry is taken only if it's lower by about 0.03 eV. In r²SCAN, a dopant whose valence differs from the replaced atom's began with a moment, and unless one is given lost it, or was lower without it. A hybrid's own relaxation, which wasn't run, might trap a carrier that this leaves free.", "site": "Te site, beside 4 Cd", "point_group": "-43m", "keeps_the_site's_symmetry": true, "dopant's_move_ang": 0.0, "bonds_ang": ["Cd 2.909", "Cd 2.909", "Cd 2.909", "Cd 2.909"], "the_replaced_atom's_bonds_ang": ["Cd 2.822", "Cd 2.822", "Cd 2.822", "Cd 2.822"], "atoms_near_the_dopant_ang": ["Br 0.000 0.000 0.000", "Cd -1.679 -1.679 -1.679", "Cd -1.679 1.680 1.679", "Cd 1.680 -1.679 1.679", "Cd 1.680 1.680 -1.679"]}, "lattice_strain": {"method": "r²SCAN in VASP 6.6.1 (our patched build): the doped cell's stress, less the undoped cell's and corrected for the plane waves' cutoff and the forces left on its atoms, over the host's stiffness. This is the strain that would free the cell, to first order, averaged over the dopant's orientations. It includes the free carriers' own effect. The bands below are at the undoped lattice, and the gap's further change is the undoped host's under this strain, in r²SCAN.", "known_error": "Against measured lattices, for 17 dopants in Si, Ge, diamond, GaAs, GaSb and two oxides, the median error in the strain over the dopants' density was 0.25 Å³, or 9%, with every sign right, which passed our check. In those oxides, Nb's in SrTiO₃ was 1% too large, and Sn's in In₂O₃ 37% too small. It has no layered host. ", "mean_linear_strain_percent": 0.166, "linear_strain_over_the_dopants'_density_ang3": 3.68, "gap's_further_change_eV": -0.016}, "bands": {"method": "Each method is a self-consistent run in VASP 6.6.1 (our patched build) on the structure above, with a Gaussian smearing of 0.08 eV and no spin–orbit coupling. Our own script unfolds its orbitals by projecting them on the host's Bloch states. A doped cell's band edge is where most of the weight of the host's edge state has gone, so the dopant's own states may lie in the gap beyond it. Where the dopant splits degenerate states, an edge or valley is the mean of those that fold onto one k-point of the cell. Changes are from the same cell with no dopant, and an edge's own shift is against the mean potential at the cores of the host's atoms beyond the dopant's neighbours. A share on an atom is that of the weight within all the atoms' spheres. Carriers count as free where over half of their orbital (or 35%, if that gives a whole number of them) lies on the host's few states nearest the edge, or nearly all on its nearest dozen, and the edge itself holds some. Two filled orbitals that share one such state evenly count as one. The plane waves reach 330 eV, with the PAW files Br_GW, Cd_GW and Te_GW. The undoped host's Fermi surface for that many carriers comes from fine k-meshes of its primitive cell, in the same method, at 0 K, and gives the rigid bands' values. The unfolded band's shift and slope at 4 pairs of k-points then give the values with the dopant, and those with the same carriers in a uniform background in its place. Those points lie away from the array's Bragg planes, on HSE06's surface for the nearest of 0.5, 1, 2 or 3 carriers in the cell. An ordered array also slows an orbital just by mixing in the host's states that it folds nearby, as a random alloy wouldn't. So the slope is divided by that which the same mixture of up to 14 of the nearest would have in the rigid bands. The Fermi level and the edges keep the array's repulsion between those states, except among nearly level ones, whose mean is taken. The optical mass is ne²/ε₀ωp², with ωp unscreened, so a measured plasma edge lies lower by about √ε∞. It has no enhancement by phonons. None of these functionals has the carriers' dynamical screening, which narrows a real doped crystal's gap, and only the hybrid has part of their exchange. The absorption edge is the lowest vertical transition that the carriers don't block, whether or not it's allowed, with no excitons or band tails. The band that holds no carriers is taken to shift as its edge does. The array folds host states near the conduction edge onto each other, and the dopant's self-consistent potential mixes them. The scattering potential is the root-mean-square matrix element between those that first become nearly level, about 1.21 eV from the edge and 0.48 Å⁻¹ apart, times the cell's volume. Where a second band is nearly level at the same wavevector, the mean includes the element with it too, which may be zero by symmetry. In the Born approximation the rate of scattering between them goes as its square. It isn't a mobility, and says nothing of scattering between other states. It's left out where the dopant mixes them strongly with further levels.", "known_error": "The masses missed our check against measured plasma energies: for 10 pairs of host and dopant, HSE06's median error was 32%, and the meta-GGAs' 19 to 34%. In HSE06, Mo in In₂O₃ got no mass, and counts as a miss. P in Ge was within 1%, Sn in In₂O₃ about 10% too light, C in GaAs 45% too heavy, and Nb in SrTiO₃ 65% too light. Two labs' masses for Al in ZnO themselves differ by a factor of 1.8. The rise of the absorption edge, or of the Fermi level over the valence edge, missed our check: for 10 donors in oxides and GaN, HSE06's was always above the measured one, by a median of 0.24 eV, or 82%, and the meta-GGAs' by 0.23 to 0.29 eV. It had the right order in 39 of the 41 pairs of one lab's samples that differ by over 0.05 eV. The gap's narrowing by carriers missed our check: for Si in β-Ga₂O₃ and Zn in GaAs, HSE06 gave only about 12% of that inferred from measurements, and the meta-GGAs about 5%. In our tests on F in ZnO and Al in Si, a cutoff of 620 eV with finer grids moved the meta-GGAs' change of gap, Fermi level and mass by at most 1%. For Al in 54 atoms of Si, a finer k-mesh moved HSE06's by 3%, 1% and under 1%. The array's shape matters. For 147 dopants in two shapes of cell, scaled to one concentration, r²SCAN's change of gap differed by a median of 0.012 eV (28% of it), and for one in ten by over 0.04 eV, or more than its own size. Between two shapes of cell, for 120 donors and acceptors in r²SCAN, the dopant's effect on the Fermi level differed by a median of 0.006 eV (2% of its depth), and for one in ten by over 0.04 eV (9%). Its effect on the mass differed by under 4% of the mass for nine in ten. ", "HSE06, a screened hybrid": {"k_mesh": "2×2×2, shifted off Γ", "spin": "It was run without spin.", "outcome": "Each dopant gives 1 free electron to the host's conduction band, or 4.5×10²⁰ cm⁻³.", "undoped_gap_eV": 1.543, "gap_change_eV": -0.086, "conduction_edge": {"shift_eV": -0.152, "weight_kept_percent": 96, "on_the_dopant_percent": 1.2}, "valence_edge": {"shift_eV": -0.066, "weight_kept_percent": 96, "on_the_dopant_percent": 0.4}, "free_electrons": {"with_the_dopant": {"fermi_level_above_the_conduction_edge_eV": 1.013, "fermi_level_above_the_valence_edge_eV": 2.47, "absorption_edge's_rise_eV": 1.017, "optical_mass_in_electron_masses": 0.35, "unscreened_plasma_energy_eV": 1.33}, "undoped_in_a_uniform_background": {"gap_change_eV": -0.048, "fermi_level_above_the_conduction_edge_eV": 1.051, "absorption_edge's_rise_eV": 1.094, "optical_mass_in_electron_masses": 0.337, "unscreened_plasma_energy_eV": 1.36}, "undoped_with_rigid_bands": {"fermi_level_above_the_conduction_edge_eV": 1.035, "absorption_edge's_rise_eV": 1.126, "optical_mass_in_electron_masses": 0.341, "unscreened_plasma_energy_eV": 1.35}}, "band_at_the_fermi_surface": {"slope_over_the_undoped_band's": 0.97, "at_each_pair_of_k_points": [0.98, 0.97, 0.97, 0.97], "with_only_the_seven_nearest_put_down_to_the_array": 0.94, "with_the_array's_own_slowing": 0.88, "weight_kept_percent": 86, "on_the_dopant_percent": 2.7, "mostly_in_its_shell": "s", "on_the_replaced_atom_when_undoped_percent": 1.7}, "scattering_potential_for_electrons_eV_ang3": 96.0, "notes": ["The dopant's effect on the Fermi level's depth is uncertain, as another method's note shows."]}, "r²SCAN, a meta-GGA": {"k_mesh": "6×6×6, shifted off Γ", "spin": "It was run without spin.", "outcome": "Each dopant gives 1 free electron to the host's conduction band, or 4.5×10²⁰ cm⁻³.", "undoped_gap_eV": 1.208, "gap_change_eV": -0.052, "conduction_edge": {"shift_eV": -0.113, "weight_kept_percent": 96, "on_the_dopant_percent": 1.1}, "valence_edge": {"shift_eV": -0.06, "weight_kept_percent": 96, "on_the_dopant_percent": 0.5}, "free_electrons": {"with_the_dopant": {"fermi_level_above_the_conduction_edge_eV": 0.97, "fermi_level_above_the_valence_edge_eV": 2.125, "absorption_edge's_rise_eV": 1.002, "optical_mass_in_electron_masses": 0.373, "unscreened_plasma_energy_eV": 1.29}, "undoped_in_a_uniform_background": {"gap_change_eV": -0.011, "fermi_level_above_the_conduction_edge_eV": 1.006, "absorption_edge's_rise_eV": 1.08, "optical_mass_in_electron_masses": 0.359, "unscreened_plasma_energy_eV": 1.32}, "undoped_with_rigid_bands": {"fermi_level_above_the_conduction_edge_eV": 1.003, "absorption_edge's_rise_eV": 1.088, "optical_mass_in_electron_masses": 0.359, "unscreened_plasma_energy_eV": 1.32, "states_at_the_fermi_level_per_eV_cm3": 1.9e+21}, "rigid_bands'_change_with_spin_orbit_coupling": {"fermi_level's_depth_eV": 0.006, "optical_mass_percent": 0}}, "band_at_the_fermi_surface": {"slope_over_the_undoped_band's": 0.96, "at_each_pair_of_k_points": [0.96, 0.96, 0.96, 0.96], "with_only_the_seven_nearest_put_down_to_the_array": 0.93, "with_the_array's_own_slowing": 0.87, "weight_kept_percent": 85, "on_the_dopant_percent": 2.6, "mostly_in_its_shell": "s", "on_the_replaced_atom_when_undoped_percent": 1.7}, "scattering_potential_for_electrons_eV_ang3": 81.0, "notes": ["The dopant's effect on the Fermi level's depth is uncertain, as another method's note shows."]}, "TASK, a meta-GGA made for band gaps": {"k_mesh": "6×6×6, shifted off Γ", "spin": "It was run without spin.", "outcome": "Each dopant gives 1 free electron to the host's conduction band, or 4.5×10²⁰ cm⁻³.", "undoped_gap_eV": 1.981, "gap_change_eV": -0.061, "conduction_edge": {"shift_eV": -0.123, "weight_kept_percent": 97, "on_the_dopant_percent": 1.1}, "valence_edge": {"shift_eV": -0.062, "weight_kept_percent": 96, "on_the_dopant_percent": 0.4}, "free_electrons": {"with_the_dopant": {"fermi_level_above_the_conduction_edge_eV": 0.856, "fermi_level_above_the_valence_edge_eV": 2.776, "absorption_edge's_rise_eV": 0.885, "optical_mass_in_electron_masses": 0.401, "unscreened_plasma_energy_eV": 1.25}, "undoped_in_a_uniform_background": {"gap_change_eV": -0.032, "fermi_level_above_the_conduction_edge_eV": 0.888, "absorption_edge's_rise_eV": 0.947, "optical_mass_in_electron_masses": 0.392, "unscreened_plasma_energy_eV": 1.26}, "undoped_with_rigid_bands": {"fermi_level_above_the_conduction_edge_eV": 0.881, "absorption_edge's_rise_eV": 0.97, "optical_mass_in_electron_masses": 0.395, "unscreened_plasma_energy_eV": 1.26}}, "band_at_the_fermi_surface": {"slope_over_the_undoped_band's": 0.98, "at_each_pair_of_k_points": [0.99, 0.98, 0.98, 0.98], "with_only_the_seven_nearest_put_down_to_the_array": 0.96, "with_the_array's_own_slowing": 0.91, "weight_kept_percent": 89, "on_the_dopant_percent": 2.1, "mostly_in_its_shell": "s", "on_the_replaced_atom_when_undoped_percent": 1.5}, "scattering_potential_for_electrons_eV_ang3": 56.0, "notes": ["The dopant's effect on the Fermi level's depth is uncertain, as another method's note shows."]}, "LAK, a meta-GGA made for gaps and bonding": {"k_mesh": "6×6×6, shifted off Γ", "spin": "It was run without spin.", "outcome": "Each dopant gives 1 free electron to the host's conduction band, or 4.5×10²⁰ cm⁻³.", "undoped_gap_eV": 1.41, "gap_change_eV": -0.06, "conduction_edge": {"shift_eV": -0.118, "weight_kept_percent": 96, "on_the_dopant_percent": 1.3}, "valence_edge": {"shift_eV": -0.058, "weight_kept_percent": 96, "on_the_dopant_percent": 0.5}, "free_electrons": {"with_the_dopant": {"fermi_level_above_the_conduction_edge_eV": 0.926, "fermi_level_above_the_valence_edge_eV": 2.276, "absorption_edge's_rise_eV": 0.951, "optical_mass_in_electron_masses": 0.37, "unscreened_plasma_energy_eV": 1.3}, "undoped_in_a_uniform_background": {"gap_change_eV": -0.004, "fermi_level_above_the_conduction_edge_eV": 0.967, "absorption_edge's_rise_eV": 1.048, "optical_mass_in_electron_masses": 0.355, "unscreened_plasma_energy_eV": 1.32}, "undoped_with_rigid_bands": {"fermi_level_above_the_conduction_edge_eV": 0.967, "absorption_edge's_rise_eV": 1.051, "optical_mass_in_electron_masses": 0.355, "unscreened_plasma_energy_eV": 1.33}}, "band_at_the_fermi_surface": {"slope_over_the_undoped_band's": 0.96, "at_each_pair_of_k_points": [1.01, 0.95, 0.95, 0.95], "with_only_the_seven_nearest_put_down_to_the_array": 0.92, "with_the_array's_own_slowing": 0.87, "weight_kept_percent": 81, "on_the_dopant_percent": 3.0, "mostly_in_its_shell": "s", "on_the_replaced_atom_when_undoped_percent": 1.7}, "notes": ["The dopant's effect on the Fermi level's depth is uncertain. Against the uniform background it's -0.04 eV by the sampled k-points, but -0.07 eV by the two cells' own k-meshes, of a depth of 0.93 eV."]}}, "run_times": ["PBEsol relaxation of a doped cell in VASP, 6 runs (64 atoms): 531 to 1,056 s each on 8 vCPUs (AMD EPYC, Intel Xeon).", "r²SCAN relaxation of a doped cell in VASP, 2 runs (64 atoms): 770 to 2,011 s each on 32 vCPUs (AMD EPYC, Intel Xeon).", "r²SCAN bands of the doped cell in VASP (64 atoms): 810 s on 32 vCPUs (AMD EPYC).", "r²SCAN stress of the doped cell in VASP (64 atoms): 1,569 s on 32 vCPUs (AMD EPYC).", "r²SCAN stress of the undoped cell in VASP (64 atoms): 1,179 s on 32 vCPUs (AMD EPYC).", "r²SCAN bands of the undoped cell in VASP (64 atoms): 1,039 s on 32 vCPUs (AMD EPYC).", "r²SCAN bands of the undoped cell with carriers in a uniform background in VASP (64 atoms): 624 s on 32 vCPUs (AMD EPYC).", "TASK bands of the doped cell in VASP (64 atoms): 1,201 s on 32 vCPUs (AMD EPYC).", "TASK bands of the undoped cell in VASP (64 atoms): 885 s on 32 vCPUs (AMD EPYC).", "TASK bands of the undoped cell with carriers in a uniform background in VASP (64 atoms): 668 s on 32 vCPUs (AMD EPYC).", "LAK bands of the doped cell in VASP (64 atoms): 1,006 s on 32 vCPUs (AMD EPYC).", "LAK bands of the undoped cell in VASP (64 atoms): 1,099 s on 32 vCPUs (Intel Xeon).", "LAK bands of the undoped cell with carriers in a uniform background in VASP (64 atoms): 639 s on 32 vCPUs (AMD EPYC).", "HSE06 bands of the doped cell in VASP (64 atoms): 7,325 s on 32 vCPUs (AMD EPYC).", "HSE06 bands of the undoped cell in VASP (64 atoms): 8,037 s on 32 vCPUs (AMD EPYC).", "HSE06 bands of the undoped cell with carriers in a uniform background in VASP (64 atoms): 6,717 s on 32 vCPUs (AMD EPYC)."]}